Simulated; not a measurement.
{"formula": "BaYF5", "space_group": "C2/c", "property": "Seebeck coefficient against doping and temperature", "of": {"carriers": "holes"}, "method": {"name": "Boltzmann equation at a constant relaxation time, on HSE06's bands with spin–orbit coupling, as our own script fitted them to its levels and r²SCAN's", "program": "The DFT code and BoltzTraP2 26.3.1", "known_error": "In our only tests with gaps over 1 eV in r²SCAN, on three oxides and TiCoSb, whose gaps reach 2.2 eV, it fell short of all 14 measured coefficients, typically by a third. Our checks add no k-points between the lines that a note describes, so a value can occasionally be off by several times what they show, above all where many bands cross near an edge, as in a supercell."}, "notes": ["Each mass is that of one parabolic band with as many holes and the same conductivity or Seebeck coefficient.", "The values without an axis are for grains of all orientations side by side. In so low a symmetry the axes are the conductivity's principal ones, which are found anew at each doping and temperature.", "While one sign of carrier conducts, the coefficient depends on how the relaxation time changes with energy, and not on its length. The second set of values has scattering in proportion to the density of states, which in doped crystals missed measurements by more, nearly always falling short, and sometimes had the wrong sign.", "Doping only moves the Fermi level in the static crystal's bands, which is crude at 10²¹ per cm³. Phonon drag and polarons are left out, and whether the crystal can be so doped or so heated isn't calculated.", "The remaining notes are on the crystal's structure and ground state.", "The gap of a halide in r²SCAN is typically 25 to 35% too narrow, by our tests."], "caution": "Some of these results are doubtful; see the notes after them.", "values": {"net_doping_per_cm3": [1e+18, 1e+19, 1e+20, 1e+21], "seebeck_coefficient_microvolt_per_K": {"300 K": [696, 498, 306, 146], "600 K": [821, 623, 425, 235], "900 K": [880, 682, 484, 289]}, "seebeck_coefficient_with_scattering_by_density_of_states_microvolt_per_K": {"300 K": [600, 402, 209, 46], "600 K": [728, 530, 332, 144], "900 K": [799, 600, 402, 209]}, "seebeck_coefficient_by_axis_microvolt_per_K": {"best conducting": {"300 K": [689, 491, 298, 135], "600 K": [810, 611, 414, 224], "900 K": [873, 675, 477, 282]}, "second": {"300 K": [720, 522, 329, 165], "600 K": [836, 638, 440, 247], "900 K": [884, 686, 487, 290]}, "third": {"300 K": [684, 486, 295, 157], "600 K": [834, 636, 439, 252], "900 K": [898, 700, 502, 307]}}, "conductivity_over_relaxation_time_1e18_per_ohm_m_s": {"300 K": [0.0047, 0.047, 0.45, 3.3], "600 K": [0.0022, 0.022, 0.22, 1.9], "900 K": [0.0014, 0.014, 0.14, 1.3]}, "conductivity_over_relaxation_time_by_axis_1e18_per_ohm_m_s": {"best conducting": {"300 K": [0.0086, 0.085, 0.81, 5.8], "600 K": [0.0036, 0.036, 0.36, 3.1], "900 K": [0.0023, 0.023, 0.23, 2.1]}, "second": {"300 K": [0.0037, 0.037, 0.36, 2.9], "600 K": [0.002, 0.02, 0.2, 1.8], "900 K": [0.0014, 0.014, 0.14, 1.3]}, "third": {"300 K": [0.0019, 0.019, 0.18, 1.2], "600 K": [0.00089, 0.0089, 0.088, 0.8], "900 K": [0.00063, 0.0063, 0.062, 0.6]}}, "fermi_level_below_the_valence_band_top_eV": {"300 K": [-0.15, -0.09, -0.02, 0.05], "600 K": [-0.38, -0.26, -0.14, -0.02], "900 K": [-0.64, -0.46, -0.28, -0.1]}, "conductivity_mass_in_electron_masses": {"300 K": [6.0, 6.0, 6.3, 8.5], "600 K": [13, 13, 13, 15], "900 K": [20, 20, 20, 21]}, "seebeck_mass_in_electron_masses": {"300 K": [4.8, 4.8, 5.0, 5.9], "600 K": [6.3, 6.3, 6.3, 6.5], "900 K": [6.7, 6.7, 6.7, 6.7]}, "highest_power_factor_over_relaxation_time_1e10_W_per_m_K2_s": {"300 K": 7.1, "600 K": 11, "900 K": 11}, "doping_at_that_power_factor_per_cm3": {"300 K": 9e+20, "600 K": 1e+21, "900 K": 1e+21}, "seebeck_coefficient_at_that_power_factor_microvolt_per_K": {"300 K": 151, "600 K": 235, "900 K": 289}, "gap_of_these_bands_eV": 9.58}, "structure": {"cell": {"a": 4.424, "b": 16.165, "c": 5.865, "beta": 92.67}, "sites": [["Ba", "4e", 0, 0.1726, 0.25], ["Y", "4e", 0, 0.4262, 0.25], ["F", "4e", 0, 0.882, 0.25], ["F", "8f", 0.0112, 0.3162, 0.011], ["F", "8f", 0.227, 0.4655, 0.5934]], "relaxed_in": "r²SCAN", "starting_structure": "a calculated one from the Materials Project"}, "ground_state": {"method": "r²SCAN", "program": "dft", "energy_above_hull_meV_per_atom": 8, "magnetic_order": "none"}, "notes_on_the_results": {"notes": ["The holes are so heavy that they may hop rather than move in bands, which the calculation assumes.", "The bands are r²SCAN's, corrected by a fit to HSE06's own levels at 45 k-points. Near the edges the fit misses a point that is left out of it by about 3 meV, on average.", "The bands have a gap of 9.58 eV, against a gap of 8.15 eV in r²SCAN with spin–orbit coupling.", "Within 0.3 eV of their top, the valence bands have maxima at Γ (one valley), at a point near k = (0.25, 0.99, 0.37) (2 valleys, 0.13 eV lower), at a point near k = (0.29, 1, −0.42) (2 valleys, 0.19 eV lower), at Γ (one valley, shared by 2 bands, 0.22 eV lower) and further off at other points. Here k is in the reciprocal axes of the conventional cell. Valleys with a barrier of under 15 meV between them count as one. Where two bands cross, the interpolation can make the crossing look like a valley.", "The sums count the calculated bands' states within 1.2 eV of the band edges, with BoltzTraP2's limit on the Fermi function's argument (fd._FD_XMAX) set to 60. For the second set, our script finds the mean squared velocity at each energy in bins of 0.005 meV, on up to eight randomly shifted k-meshes.", "BoltzTraP2 interpolated the bands from 420 k-points that symmetry leaves distinct, and misses further points near the edges by about 1 meV. The crystal's lattice planes lie up to 8.1 Å apart, so each k-point near a band edge was put on a line of 12 across the zone, at right angles to those planes. As a check, the sums were repeated with lines of half as many, and with a Fourier series that is smoother from one line to the next, each time with other random shifts. That changes the given tables of Seebeck coefficients and conductivities by 2% or less, with a coefficient's size taken as at least 86 μV/K and at most 500.", "The highest power factor is sought among the dopings of 10¹⁷ to 10²¹ per cm³ that give the coefficient the carriers' own sign, and leave the Fermi level within 0.5 eV of the gap. At 600 and 900 K it is still rising at one of those limits.", "The remaining notes are on the crystal's structure and ground state.", "Learned potentials relaxed some other structures of this formula and put them higher, and DFT didn't calculate them, so one may still be lower."]}, "run_times": {"this_property": ["r²SCAN+SOC single point with band energies, 4 runs (14 atoms, 40 k-points): from 8 s (bands at 15 k-points) to 37 s (bands at 118 k-points) on 16 vCPUs, summing to 90 s.", "Gaussian-process model of a hybrid's correction to the bands, 3 runs: 1 to 3 s each on 4 vCPUs (Intel Xeon), summing to 6 s.", "HSE06+SOC single point with band energies, 3 runs (14 atoms, 36 k-points, light settings): from 73 s (bands at 12 k-points) to 2.6 min (bands at 9 k-points) on 16 vCPUs, summing to 5.1 min.", "r²SCAN+SOC single point with band energies, 3 runs (14 atoms, 40 k-points): from 35 s (bands at 103 k-points) to 35 s (bands at 102 k-points) on 16 vCPUs (Intel Xeon), summing to 1.8 min.", "BoltzTraP2, band interpolation and Boltzmann transport, 3 runs (14 atoms, 21 bands): from 62 s to 79 s (both of those: 420 irreducible k-points) on 4 vCPUs (Intel Xeon), summing to 3.5 min.", "BoltzTraP2, band interpolation and search for valleys (14 atoms, 21 bands, 119 irreducible k-points): 2 s on 4 vCPUs (Intel Xeon).", "Together these used 2.5 vCPU-hours."]}}